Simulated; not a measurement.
{"title": "On bare β-Ga₂O₃(010), one Ga atom takes 3 Cl and then 2 PMe₃", "sort": "ligand addition", "process": "A model of a step in thermal atomic layer etching. Materials and reagents are varied systematically, so this pair needn't be a known or workable etch.", "surface": "bare β-Ga₂O₃(010). The reacting atom is one of the top Ga atoms, chosen for its low coordination. It starts with 3 O as neighbours.", "notation": "Each energy is that of its equation's right side less the left, so it's negative where energy is released. What isn't in square brackets is a gas. PMe₃ is trimethylphosphine.", "series": [{"series": "On oxides, a metal atom takes 3 Cl and then 2 PMe₃", "what_changes": "the surface", "here": "bare β-Ga₂O₃(010)"}, {"series": "On bare β-Ga₂O₃(010), one Ga atom takes 3 Cl and then 2 of a neutral base", "what_changes": "the ligand", "here": "PMe₃"}, {"series": "On bare β-Ga₂O₃(010), one Ga atom takes 3 Cl and then one PMe₃ after another", "what_changes": "their number", "here": 2}], "method": {"slab": "The slab was cut from the bulk crystal, with 6 planes, of which the lowest 2 are held. Its back is bare and relaxed. For this record DFT relaxed all but the 40 held atoms of the slab's 120 (Ga₄₈O₇₂), in a periodic cell of 11.59 by 12.21 Å at 104° (1.37 nm²) that is 27.5 Å high.", "dft": "Plane-wave PAW DFT in our DFT code, with a cutoff of 570 eV (around which the plane waves fade out), the Γ point alone, Gaussian smearing of 0.02 eV and a dipole correction. Each gas is one molecule in a box, at the same cutoff. Structures were converged on r²SCAN+rVV10's own forces, to 0.03 eV/Å unless a doubt says otherwise, by our optimiser, in which a learned potential only chooses the next point. Each energy is then a single point with a search for lower electronic states, magnetic ones included. The values in HSE06-D3(BJ), rev-vdW-DF2, RPBE and ωB97M-V are such single points on r²SCAN+rVV10's structures, and not those methods' own minima or saddles. RPBE has no dispersion term, so can put a state that dispersion binds, as it does a large adsorbed molecule, far too high.", "search": "Each changed surface was searched with the potential PET-MAD-S 1.6, learned from r²SCAN without spin, with D3(BJ) added, in 576 to 816 relaxations from random starts, short hot dynamics, ligands placed anew, hops of anions and hops of protons. Only forms in which every ligand is whole and bonded to the reacting atom, and no other metal atom has moved by over 1.6 Å, were counted. Those counts include a deeper search, from new starts and with more moves of anions, for the surface with 3 Cl and 1 PMe₃ on its Ga atom and 3 H on its O atoms, the surface with 3 Cl and 2 PMe₃ on its Ga atom and 3 H on its O atoms and the surface without its Ga atom and with 3 H in its place. Some of its starts had the Cl and OH where other ligands' searches had put them. The vacancy was also searched without the limit on moves, which gained 0.1 eV at most. Molecules' shapes and spins were searched with the learned potential OrbMol-v2. DFT relaxed the lowest one or few of each, and its own lowest is given. A lower form may exist.", "crystal": "The bulk crystal is Ga₂O₃ in the space group C2/m, relaxed in r²SCAN+rVV10, with a 7×7×4 mesh of k-points."}, "known_errors": ["This sort of step hasn't been checked against measurements on surfaces.", "A search with twice the effort and another seed led DFT to a form of one of the changed surfaces over 0.1 eV lower in 11 of 46 repeated cases (by up to 1.33 eV). Those repeats were made without any deeper search. On halides, slabs with 1.5 to 2.1 times the atoms changed 12 cases' energies by 0.076 eV on average (2.1% of their mean size), and by at most 0.22. VASP, on the same structures and where it found the same total moments, changed 26 cases' energies by 0.035 eV on average (1.3% of their mean size), and by at most 0.18. A finer k-mesh changed 24 cases' energies by 0.007 eV on average (0.2% of their mean size), and by at most 0.08.", "With two or more ligands on the atom, one search alone can miss a far lower form. ", "Molecules and crystals passed our check of the changes between like cases, against measured or tabulated enthalpies, which include the vibrations that these energies lack. r²SCAN+rVV10's mean errors, with their shares of the enthalpies' mean size, were 0.17 eV (5%) for 19 sublimations of halides, 0.10 eV (9%) for 13 gaseous dimers and adducts, 0.31 eV (33%) for 9 gas reactions that each exchange two to four F for Cl (half of it from InF₃ alone) and 0.33 eV (35%) for 4 reactions that form gaseous acetylacetonates. In the first two groups its values mostly lie above the enthalpies. On r²SCAN+rVV10's structures the four shares were 4, 8, 50 and 52% in HSE06-D3(BJ); 11, 10, 39 and 46% in rev-vdW-DF2; 43, 42, 41 and 53% in RPBE; 4, 5, 35 and 24% in ωB97M-V.", "Energies are electronic ones, extrapolated to no smearing, with no zero-point, thermal or entropy terms and no spin–orbit coupling. They hold for this slab and coverage, and the slab's size wasn't varied for this case.", "These are differences between minima. No barrier was calculated, nor any decomposition of the ligands, and each gas is the one written molecule, though some would condense or form larger ones."], "values": [{"quantity": "energy to take up the last ligand", "definition": "[the surface with 3 Cl and 1 PMe₃ on its Ga atom and 3 H on its O atoms] + PMe₃ → [the surface with 3 Cl and 2 PMe₃ on its Ga atom and 3 H on its O atoms]", "eV": {"r²SCAN+rVV10": -0.65, "HSE06-D3(BJ)": -0.81, "rev-vdW-DF2": -0.55, "RPBE": 0.86, "ωB97M-V": -0.63}, "agreement": "The 4 methods with dispersion agree on the sign, and span 0.26 eV, or 40% of r²SCAN+rVV10's value. RPBE, without dispersion, has the opposite sign to r²SCAN+rVV10."}, {"quantity": "energy for the atom to leave with its ligands", "definition": "[the surface with 3 Cl and 2 PMe₃ on its Ga atom and 3 H on its O atoms] → [the surface without its Ga atom and with 3 H in its place] + GaCl₃(PMe₃)₂", "eV": {"r²SCAN+rVV10": 3.12, "HSE06-D3(BJ)": 3.29, "rev-vdW-DF2": 2.56, "RPBE": -0.17, "ωB97M-V": 3.17}, "agreement": "The 4 methods with dispersion agree on the sign, and span 0.73 eV, or 23% of r²SCAN+rVV10's value. RPBE, without dispersion, has the opposite sign to r²SCAN+rVV10."}, {"quantity": "energy of the whole removal from this site", "definition": "[the starting surface] + 3 HCl + 2 PMe₃ → [the surface without its Ga atom and with 3 H in its place] + GaCl₃(PMe₃)₂", "eV": {"r²SCAN+rVV10": -6.37, "HSE06-D3(BJ)": -6.43, "rev-vdW-DF2": -5.87, "RPBE": -5.26, "ωB97M-V": -6.11}, "agreement": "The 4 methods with dispersion agree on the sign, and span 0.56 eV, or 9% of r²SCAN+rVV10's value. RPBE, without dispersion, has the same sign as r²SCAN+rVV10."}, {"quantity": "energy of the whole removal from the bulk crystal", "definition": "[one Ga atom's share of the bulk crystal] + 3 HCl + 2 PMe₃ → GaCl₃(PMe₃)₂ + 1.5 H₂O", "eV": {"r²SCAN+rVV10": -2.39, "HSE06-D3(BJ)": -2.56, "rev-vdW-DF2": -2.35, "RPBE": -2.33, "ωB97M-V": -2.18}, "agreement": "The 4 methods with dispersion agree on the sign, and span 0.38 eV, or 16% of r²SCAN+rVV10's value. RPBE, without dispersion, has the same sign as r²SCAN+rVV10."}], "notes": ["In the search for the surface with 3 Cl and 1 PMe₃ on its Ga atom and 3 H on its O atoms, the learned potential met a form 0.84 eV below its own lowest, in which a ligand broke up or bonded to another atom than a metal's, and which DFT didn't calculate. That form was passed over, so the state may be metastable.", "With 3 Cl and 1 PMe₃, 2 of the surface's own O have changed site. That state's energy includes this, on which the methods can differ much.", "With 3 Cl and 1 PMe₃, the Ga atom has moved 4.2 Å from its site, and is already partly removed.", "With 3 Cl and 1 PMe₃, a ligand is mainly bonded to a neighbouring Ga atom.", "In the search for the surface with 3 Cl and 2 PMe₃ on its Ga atom and 3 H on its O atoms, the learned potential met a form 1.36 eV below its own lowest, in which a ligand broke up or bonded to another atom than a metal's, and which DFT didn't calculate. That form was passed over, so the state may be metastable.", "With 3 Cl and 2 PMe₃, 1 of the surface's own O has changed site. That state's energy includes this, on which the methods can differ much.", "With 3 Cl and 2 PMe₃, the Ga atom has moved 3.3 Å from its site, and is already partly removed.", "Around the vacancy, 1 of the surface's own O has changed site. That state's energy includes this, on which the methods can differ much."], "states": {"about": "All of these are r²SCAN+rVV10's, unless a key names another method. An atom's number is its place in the cell, and a bonded neighbour is any atom within about 1.3 times the sum of the covalent radii. A slab's gap and edges are those of the whole thin slab at its k-points, surface states and underside included, so they aren't the material's own. Where a molecule has no bound empty level, its LUMO is a state of its box. The dipole is the whole cell's, and is positive where its positive end is on top. Numbers differ from state to state. Positions are those of the reacting atom, its ligands and their bonded neighbours, or of the atoms around a vacancy, with the vacuum along +z.", "each": [{"state": "the starting surface", "formula": "Ga₄₈O₇₂", "bonded_neighbours_Å": {"Ga104": "O111 1.73, O116 1.79, O98 1.83"}, "bonds_that_tie_it_to_the_surface_Å": {"Ga104": [1.73, 1.79, 1.83]}, "bader_charges_e": {"Ga104": 1.85}, "gap_eV": {"r²SCAN+rVV10": 1.92, "HSE06-D3(BJ)": 3.11}, "band_edges_from_the_vacuum_eV": {"r²SCAN+rVV10": {"highest_filled": -6.41, "lowest_empty": -4.48}, "HSE06-D3(BJ)": {"highest_filled": -7.19, "lowest_empty": -4.08}}, "dipole_e_Å": 0.0, "positions_Å": "O98 4.44 11.78 12.22; Ga104 4.29 10.41 13.43; O111 2.68 9.92 13.80; O116 5.84 9.57 13.76"}, {"state": "the surface with 3 Cl and 1 PMe₃ on its Ga atom and 3 H on its O atoms", "formula": "Ga₄₈PC₃H₁₂O₇₂Cl₃", "other_starts_relaxed_by_dft_lie_higher_by_eV": [0.0, 0.04, 0.11, 1.37, 1.42, 1.48, 1.69], "bonded_neighbours_Å": {"Ga104": "O116 1.84, O112 1.85, P126 2.36, Cl122 2.51, Cl123 2.71, Cl125 2.72", "H121": "O111 0.96", "H124": "O118 1.04", "H139": "O98 0.99"}, "bonds_that_tie_it_to_the_surface_Å": {"Ga104": [1.84, 1.85]}, "ligands'_bonds_to_metal_atoms_Å": ["Cl: Cl122–Ga104 2.51, Cl122–Ga107 2.47", "Cl: Cl123–Ga102 2.22, Cl123–Ga104 2.71", "Cl: Cl125–Ga103 2.30, Cl125–Ga104 2.72", "PMe₃: P126–Ga104 2.36"], "rise_from_its_starting_place_Å": 1.87, "bader_charges_e": {"Ga104": 1.7, "Cl122": -0.67, "Cl123": -0.63, "Cl125": -0.65, "P126": 1.84, "sum over the ligands": -1.56}, "gap_eV": {"r²SCAN+rVV10": 2.05, "HSE06-D3(BJ)": 3.23}, "dipole_e_Å": 1.03}, {"state": "the surface with 3 Cl and 2 PMe₃ on its Ga atom and 3 H on its O atoms", "formula": "Ga₄₈P₂C₆H₂₁O₇₂Cl₃", "other_starts_relaxed_by_dft_lie_higher_by_eV": [0.07, 0.2, 0.29], "bonded_neighbours_Å": {"Ga104": "O116 1.97, P140 2.40, P126 2.43, Cl123 2.49, Cl125 2.50, Cl121 2.58", "H122": "O118 1.01", "H124": "O98 0.99", "H139": "O109 0.97"}, "bonds_that_tie_it_to_the_surface_Å": {"Ga104": [1.97]}, "ligands'_bonds_to_metal_atoms_Å": ["Cl: Cl121–Ga102 2.19, Cl121–Ga104 2.58", "Cl: Cl123–Ga104 2.49, Cl123–Ga108 2.37", "Cl: Cl125–Ga104 2.50", "PMe₃: P126–Ga104 2.43", "PMe₃: P140–Ga104 2.40"], "rise_from_its_starting_place_Å": 2.55, "bader_charges_e": {"Ga104": 1.49, "Cl121": -0.6, "Cl123": -0.63, "Cl125": -0.71, "P126": 1.79, "P140": 1.81, "sum over the ligands": -1.27}, "gap_eV": {"r²SCAN+rVV10": 2.06, "HSE06-D3(BJ)": 3.17}, "band_edges_from_the_vacuum_eV": {"r²SCAN+rVV10": {"highest_filled": -6.03, "lowest_empty": -3.97}, "HSE06-D3(BJ)": {"highest_filled": -6.81, "lowest_empty": -3.64}}, "dipole_e_Å": 0.29, "positions_Å": "O98 4.48 11.86 12.20; Ga102 7.15 13.02 13.82; Ga104 6.31 9.86 15.98; Ga108 5.81 7.89 13.59; O109 8.75 13.96 13.68; O116 6.30 9.65 14.03; O118 6.04 5.94 13.66; Cl121 7.26 12.25 15.87; H122 7.01 5.82 13.92; Cl123 5.29 7.58 15.88; H124 5.44 11.76 12.42; Cl125 6.22 10.49 18.40; P126 8.40 8.91 16.80; C127 9.43 7.86 15.75; C128 8.08 7.82 18.21; C129 9.52 10.19 17.43; H130 8.94 6.92 15.51; H131 10.37 7.64 16.27; H132 9.61 8.42 14.83; H133 9.02 7.34 18.50; H134 7.36 7.05 17.91; H135 7.66 8.39 19.04; H136 9.92 10.79 16.61; H137 8.98 10.83 18.12; H138 10.35 9.70 17.95; H139 9.31 13.91 14.47; P140 4.04 10.61 16.16; C141 3.11 9.79 17.47; C142 3.07 10.22 14.69; C143 3.83 12.38 16.48; H144 3.14 8.71 17.33; H145 2.07 10.13 17.41; H146 3.53 10.04 18.44; H147 3.11 9.13 14.55; H148 2.03 10.52 14.85; H149 3.51 10.72 13.82; H150 4.42 12.63 17.36; H151 4.15 12.97 15.63; H152 2.77 12.58 16.67"}, {"state": "PMe₃", "formula": "PC₃H₉", "bader_charges_e": {"P1": 1.6}}, {"state": "the surface without its Ga atom and with 3 H in its place", "formula": "Ga₄₇H₃O₇₂", "other_starts_relaxed_by_dft_lie_higher_by_eV": [0.09, 0.23], "bonded_neighbours_Å": {"H120": "O98 0.98", "H121": "O110 0.97", "H122": "O115 0.97", "O98": "H120 0.98, Ga64 1.88, Ga88 1.96", "O115": "H122 0.97, Ga107 1.87, Ga86 2.17", "Ga85": "O99 1.89, O71 1.91, O93 1.95, O75 1.95, O114 1.97", "Ga88": "O109 1.82, O70 1.94, O98 1.96, O96 1.98, O113 2.21", "Ga86": "O111 1.84, O72 1.92, O94 2.00, O100 2.02, O115 2.17", "Ga101": "O109 1.77, O112 1.84, O99 1.89, O110 1.98", "O110": "H121 0.97, Ga103 1.92, Ga101 1.98", "Ga103": "O111 1.78, O97 1.87, O114 1.88, O110 1.92"}, "gap_eV": {"r²SCAN+rVV10": 1.98, "HSE06-D3(BJ)": 3.16}, "dipole_e_Å": 0.21, "positions_Å": "Ga85 4.27 -1.89 12.07; Ga86 -1.05 -1.86 12.46; Ga88 6.83 1.89 12.49; O98 7.34 0.01 12.24; Ga101 4.10 1.10 13.76; Ga103 1.73 -1.05 13.75; O110 2.80 0.09 14.86; O115 -2.55 -2.35 13.94; H120 8.28 -0.10 12.50; H121 2.26 0.84 15.15; H122 -1.97 -2.25 14.71"}, {"state": "GaCl₃(PMe₃)₂", "formula": "GaP₂C₆H₁₈Cl₃", "bonded_neighbours_Å": {"Ga1": "Cl3 2.28, Cl4 2.28, Cl2 2.28, P5 2.41, P18 2.41"}, "bader_charges_e": {"Ga1": 1.47, "Cl2": -0.68, "Cl3": -0.68, "Cl4": -0.68, "P5": 1.79, "P18": 1.79}, "homo_lumo_gap_eV": {"r²SCAN+rVV10": 5.01, "HSE06-D3(BJ)": 5.68}, "positions_Å": "Ga1 8.89 10.45 9.82; Cl2 9.60 8.99 8.21; Cl3 6.68 10.60 10.34; Cl4 10.41 11.76 10.91; P5 8.62 12.16 8.14; C6 8.02 13.73 8.82; C7 10.16 12.56 7.27; C8 7.43 11.70 6.85; H9 8.73 14.08 9.57; H10 7.06 13.55 9.31; H11 7.90 14.48 8.04; H12 10.00 13.33 6.52; H13 10.89 12.90 8.00; H14 10.53 11.65 6.80; H15 7.78 10.79 6.37; H16 7.32 12.49 6.11; H17 6.47 11.50 7.32; P18 9.17 8.74 11.50; C19 8.14 7.28 11.19; C20 10.87 8.12 11.60; C21 8.75 9.30 13.16; H22 8.40 6.87 10.22; H23 7.10 7.59 11.17; H24 8.29 6.52 11.96; H25 10.97 7.35 12.37; H26 11.16 7.72 10.63; H27 11.53 8.96 11.84; H28 9.38 10.15 13.41; H29 8.88 8.51 13.90; H30 7.71 9.63 13.16"}, {"state": "HCl", "formula": "HCl", "bonded_neighbours_Å": {"H1": "Cl2 1.28"}, "bader_charges_e": {"H1": 0.29, "Cl2": -0.29}}, {"state": "H₂O", "formula": "H₂O", "bonded_neighbours_Å": {"H1": "O2 0.96"}, "bader_charges_e": {"H1": 0.57, "O2": -1.14}}]}, "run_times": ["r²SCAN+rVV10 relaxation in our DFT code, with the learned potential PET-MAD choosing the steps, 19 runs (120 to 152 atoms): 49 to 198 s each on 16 vCPUs (AMD EPYC, Intel Xeon).", "r²SCAN+rVV10 single point in our DFT code, with a search for lower electronic states, 19 runs (120 to 152 atoms): 66 to 265 s each on 16 vCPUs (AMD EPYC, Intel Xeon).", "search for low forms with the learned potential PET-MAD and D3(BJ), 24 runs (122 to 152 atoms): 727 to 4,196 s each on 16 vCPUs (AMD EPYC, Intel Xeon).", "search for low forms with the learned potential PET-MAD and D3(BJ) (120 atoms): 2,287 s on 32 vCPUs (AMD EPYC).", "rev-vdW-DF2 single point in our DFT code, with a search for lower electronic states, 5 runs (120 to 152 atoms): 42 to 87 s each on 16 vCPUs (AMD EPYC, Intel Xeon).", "RPBE single point in our DFT code, with a search for lower electronic states, 5 runs (120 to 152 atoms): 30 to 106 s each on 16 vCPUs (AMD EPYC, Intel Xeon).", "HSE06-D3(BJ) single point in our DFT code, with a search for lower electronic states, 2 runs (120 to 122 atoms): 12 to 14 s each on one H200.", "ωB97M-V single point in our DFT code, with a search for lower electronic states, 2 runs (120 to 122 atoms): 27 to 41 s each on one H200.", "HSE06-D3(BJ) single point in our DFT code, with a search for lower electronic states, 2 runs (139 to 152 atoms): 470 to 652 s each on 16 vCPUs (Intel Xeon).", "ωB97M-V single point in our DFT code, with a search for lower electronic states, 2 runs (139 to 152 atoms): 2,494 to 2,681 s each on 16 vCPUs (Intel Xeon).", "search for a molecule's low forms with the learned potential OrbMol-v2, 4 runs (2 to 30 atoms): 8 to 104 s each on 8 vCPUs (AMD EPYC).", "r²SCAN+rVV10 relaxation of a molecule in our DFT code, with the learned potential OrbMol-v2 choosing the steps, 4 runs (2 to 30 atoms): 13 to 117 s each on 16 vCPUs (AMD EPYC, Intel Xeon).", "r²SCAN+rVV10 single point of a molecule in our DFT code, with a search for lower electronic states, 3 runs (2 to 13 atoms): 32 to 38 s each on 8 vCPUs (AMD EPYC).", "rev-vdW-DF2 single point of a molecule in our DFT code, with a search for lower electronic states, 3 runs (2 to 13 atoms): 18 to 22 s each on 8 vCPUs (AMD EPYC).", "RPBE single point of a molecule in our DFT code, with a search for lower electronic states, 3 runs (2 to 13 atoms): 9 to 13 s each on 8 vCPUs (AMD EPYC).", "HSE06-D3(BJ) single point of a molecule in our DFT code, with a search for lower electronic states, 3 runs (2 to 13 atoms): 17 to 32 s each on 8 vCPUs (AMD EPYC).", "ωB97M-V single point of a molecule in our DFT code, with a search for lower electronic states, 3 runs (2 to 13 atoms): 60 to 83 s each on 8 vCPUs (AMD EPYC).", "ωB97M-V single point in our DFT code, with a search for lower electronic states (122 atoms): 35 s on one H100.", "r²SCAN+rVV10 single point of a molecule in our DFT code, with a search for lower electronic states (30 atoms): 86 s on 16 vCPUs (Intel Xeon).", "rev-vdW-DF2 single point of a molecule in our DFT code, with a search for lower electronic states (30 atoms): 51 s on 16 vCPUs (Intel Xeon).", "RPBE single point of a molecule in our DFT code, with a search for lower electronic states (30 atoms): 60 s on 16 vCPUs (Intel Xeon).", "HSE06-D3(BJ) single point of a molecule in our DFT code, with a search for lower electronic states (30 atoms): 85 s on 16 vCPUs (AMD EPYC).", "a run of our DFT code that needed more memory (30 atoms): 179 s on 16 vCPUs (AMD EPYC).", "ωB97M-V single point of a molecule in our DFT code, with a search for lower electronic states (30 atoms): 241 s on 32 vCPUs (Intel Xeon).", "HSE06-D3(BJ) single point in our DFT code, with a search for lower electronic states (122 atoms): 21 s on one H100.", "r²SCAN+rVV10 single point of the bulk crystal in our DFT code, with a search for lower electronic states (10 atoms): 12 s on 16 vCPUs (AMD EPYC).", "rev-vdW-DF2 single point of the bulk crystal in our DFT code, with a search for lower electronic states (10 atoms): 10 s on 16 vCPUs (AMD EPYC).", "RPBE single point of the bulk crystal in our DFT code, with a search for lower electronic states (10 atoms): 10 s on 16 vCPUs (AMD EPYC).", "HSE06-D3(BJ) single point of the bulk crystal in our DFT code, with a search for lower electronic states (10 atoms): 19 s on one H100.", "ωB97M-V single point of the bulk crystal in our DFT code, with a search for lower electronic states (10 atoms): 25 s on one H100."]}